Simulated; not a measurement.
{"formula": "Y6Ru5Pd", "space_group": "Immm", "property": "Mössbauer parameters", "of": {"nucleus": "99Ru"}, "method": {"name": "r²SCAN", "program": "dft", "known_error": "In our tests its isomer shifts missed 11 measured ones by 0.06 mm/s on average, of a range of 1.9."}, "notes": ["The parameters are for atoms at rest. Velocities are for the γ ray of 89.4 keV. The coupling is eQVzz, for the excited level's tabulated quadrupole moment Q of +231 mb (Stone, IAEA, INDC(NDS)-0833, 2021). A site's number counts its element's sites in the structure's order.", "The isomer shift is against Ru metal, from the density at the nucleus by a straight line that is fitted to the measured shifts of 11 sites. Four of those are complex ions, which we calculated in salts of our own choice. We haven't compared this nucleus's calculated couplings with measured ones.", "Where the asymmetry is near 1, the signs and Vzz's axis say little."], "structure": {"cell": {"a": 4.818, "b": 6.83, "c": 14.421}, "sites": [["Y", "4g", 0, 0.244, 0], ["Y", "8l", 0, 0.2532, 0.3311], ["Ru", "2b", 0, 0.5, 0.5], ["Ru", "4i", 0, 0, 0.1658], ["Ru", "4j", 0.5, 0, 0.3337], ["Pd", "2c", 0.5, 0.5, 0]], "relaxed_in": "r²SCAN", "starting_structure": "a guess, made by putting other elements into a known structure and scaling its cell"}, "values": {"sites": {"Ru1": {"isomer_shift_mm_per_s": -0.19, "quadrupole_coupling_mm_per_s": 0.31, "Vzz_1e21_V_per_m2": 4.01, "asymmetry": 0.16, "Vzz_axis": "along b"}, "Ru2": {"isomer_shift_mm_per_s": -0.2, "quadrupole_coupling_mm_per_s": -0.02, "Vzz_1e21_V_per_m2": -0.32, "asymmetry": 0.81, "Vzz_axis": "along b"}, "Ru3": {"isomer_shift_mm_per_s": -0.19, "quadrupole_coupling_mm_per_s": -0.17, "Vzz_1e21_V_per_m2": -2.23, "asymmetry": 0.57, "Vzz_axis": "along b"}}, "mean_isomer_shift_mm_per_s": -0.19}, "ground_state": {"method": "r²SCAN", "program": "dft", "energy_above_hull_meV_per_atom": 22, "magnetic_order": "none"}, "notes_on_the_results": {"notes": ["At Ru3, a coarser mesh of k-points changes the quadrupole coupling by 0.01 mm/s.", "By Löwdin's projections, Ru1's d orbitals hold 7.58 electrons, and dxy + dx²−y² − (dxz + dyz)/2 − dz² is −0.07, with z along the axis of Vzz; Ru2's d orbitals hold 7.55 electrons, and dxy + dx²−y² − (dxz + dyz)/2 − dz² is −0.02, with z along the axis of Vzz; Ru3's d orbitals hold 7.61 electrons, and dxy + dx²−y² − (dxz + dyz)/2 − dz² is +0.01, with z along the axis of Vzz. These counts move charge from anions to cations, so they compare only between sites with like neighbours, and to about 0.03 electron. A positive imbalance makes Vzz more positive, but uneven p orbitals, which aren't counted, often outweigh it."]}, "run_times": {"this_property": ["r²SCAN single point with electric field gradients, 2 runs (12 atoms): 10 s (432 k-points) and 25 s (960 k-points) on 16 vCPUs.", "r²SCAN single point (12 atoms, 432 k-points): 16 s on 16 vCPUs (AMD EPYC).", "Together these used 14 vCPU-minutes."]}}